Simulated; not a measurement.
{"material": "amorphous Si₇₂Y₂₈ oxynitride with 60% N", "nominal_atomic_percent": {"N": 35.32, "O": 23.54, "Si": 29.62, "Y": 11.52}, "how_its_cells_were_made": "The learned potential PET-MAD-S 1.6 cooled 6 melts of about 101 atoms (starting temperature 3700 to 4100 K) at 81 to 91 K/ps, with its pressure corrected to DFT's, to 45% of their starting temperature, and then to 300 K in a few ps. VASP, in r²SCAN+rVV10 without spin, then relaxed each glass's atoms and volume at 0 K. Springs kept the hot anions from pairing. So fast a quench leaves more disorder than a real glass has, and the composition may really crystallise or unmix.", "cell": "Number 5 of 6. One cell's values scatter about the glass's.", "atoms_in_the_cell": {"N": 36, "O": 24, "Si": 30, "Y": 12}, "structure": {"method": "A learned potential's quench, last relaxed in r²SCAN+rVV10 by our DFT code.", "cubic_cell_side_angstrom": 10.904, "positions_angstrom": {"N": [[1.85, 3.11, 10.56], [2.23, 2.89, 2.48], [2.12, 1.21, 8.37], [6.59, 4.69, 9.93], [6.32, 0.09, 4.32], [4.44, 10.02, 1.08], [7.02, 3.41, 7.41], [2.05, 5.72, 6.43], [6.85, 0.8, 7.93], [4.6, 4.71, 6.8], [6.97, 4.82, 5.07], [8.87, 9.97, 4.74], [6.17, 2.73, 3.19], [2.24, 5.74, 3.3], [5.29, 2.17, 5.81], [6.67, 6.36, 7.49], [2.25, 0.73, 0.36], [3.03, 5.14, 9.04], [0.13, 1.32, 6.38], [6.61, 5.53, 2.56], [8.42, 1.09, 2.82], [6.4, 8.31, 1.75], [2.52, 2.7, 5.94], [3.75, 7.55, 7.55], [0.21, 5.35, 9.78], [0.04, 1.46, 1.59], [4.85, 7.67, 10.27], [3.24, 9.77, 9.36], [4.34, 1.47, 10.16], [10.36, 2.73, 4.11], [0.37, 10.1, 9.15], [8.76, 3.41, 1.9], [4.25, 4.11, 4.16], [8.48, 7.43, 3.35], [10.75, 8.0, 10.74], [1.8, 9.62, 6.86]], "O": [[8.22, 1.58, 5.59], [8.14, 9.37, 7.4], [2.24, 7.83, 4.91], [4.05, 4.38, 1.54], [10.17, 5.82, 1.37], [1.47, 8.23, 2.4], [8.78, 5.18, 8.39], [5.74, 9.26, 8.26], [0.97, 3.59, 8.04], [1.88, 6.35, 0.69], [4.3, 9.29, 5.63], [10.55, 7.77, 7.81], [5.89, 7.76, 4.24], [6.6, 1.94, 0.8], [9.58, 3.57, 6.66], [8.07, 6.87, 10.09], [8.83, 2.8, 9.36], [7.7, 10.02, 10.0], [3.92, 7.48, 1.91], [1.93, 10.31, 3.77], [4.04, 1.04, 3.53], [9.77, 9.44, 2.11], [10.8, 8.57, 4.47], [10.89, 5.88, 4.92]], "Si": [[3.39, 5.77, 7.49], [7.44, 2.32, 2.12], [6.8, 7.17, 2.99], [1.6, 6.09, 4.89], [7.96, 0.34, 4.26], [3.12, 4.29, 2.9], [8.59, 3.61, 7.99], [1.56, 4.38, 9.44], [9.78, 2.16, 2.6], [7.18, 10.15, 8.48], [4.38, 8.51, 8.9], [5.43, 1.52, 4.26], [2.42, 6.92, 2.09], [5.99, 4.46, 3.74], [9.85, 2.29, 5.63], [10.87, 8.5, 9.19], [4.04, 3.44, 5.77], [1.91, 10.38, 8.36], [1.44, 2.22, 7.16], [2.68, 1.8, 9.85], [4.96, 8.41, 0.87], [1.46, 2.21, 1.12], [6.32, 4.91, 6.62], [3.72, 10.77, 10.71], [0.28, 6.38, 0.21], [6.74, 1.88, 6.68], [9.36, 8.84, 3.59], [1.36, 8.85, 3.91], [3.03, 8.62, 6.35], [7.3, 5.94, 8.99]], "Y": [[4.78, 9.61, 3.48], [9.06, 5.24, 3.48], [4.46, 2.09, 1.58], [8.27, 8.53, 0.54], [6.45, 2.34, 9.58], [10.25, 9.88, 6.57], [1.65, 1.54, 4.24], [6.4, 8.26, 6.29], [4.62, 5.48, 10.68], [10.81, 5.59, 7.26], [8.88, 4.58, 10.86], [0.46, 10.18, 0.79]]}}, "density": {"method": "The volume that VASP's r²SCAN+rVV10 gave after the learned potential's quench.", "known_error": "It was 4% from the measured density (root mean square) in 45 oxide glasses and dense films.", "g_per_cm3": 3.58}, "thermal_conductivity": {"method": "Calculated by the harmonic theory of Allen and Feldman, in r²SCAN+rVV10 without spin, by our plane-wave PAW DFT code. That relaxed the cell's atoms again at its volume, to 0.003 eV/Å, and found its force constants by perturbation theory, at 500 eV and Γ. They were interpolated to 4×4×4 wavevectors, with the long-ranged forces of the Born charges. A mode's diffusivity sums its couplings to the others by the heat flux, and we gave that sum's delta function a Gaussian's standard deviation of 1.4 meV, which is four spacings of the lower half of the modes. The modes have Bose–Einstein statistics, and the structure is frozen at every temperature. Anharmonicity, the long free paths of sound waves, any electrons' heat and a film's interfaces are left out.", "known_error": "It usually reads low, and it failed its check on films. For about 55 bulk oxide glasses at room temperature, it gave a median 0.8 of the measured value, and 0.65 to 1.1 for eight in ten. About a quarter of those were measured as diffusivities, which we multiplied by our own heat capacities. For 19 oxide and nitride films the median was 0.8 too, but that range was 0.5 to 1.6, and it predicted the changes between one laboratory's films no better than assuming none. In–Zn and In–Ga–Zn oxides read 0.45 to 0.75, and no oxide of Hf or Zr could be checked. Other temperatures are nearly unchecked, and the cold values can be much lower still, as Si₃N₄'s was at 100 K.", "at_300_k_w_per_m_k": 0.903, "along_x_y_and_z_at_300_k_w_per_m_k": [0.913, 0.84, 0.955], "by_temperature_w_per_m_k": {"100 K": 0.409, "150 K": 0.596, "200 K": 0.731, "250 K": 0.829, "300 K": 0.903, "400 K": 1.0, "500 K": 1.06, "600 K": 1.1}}, "dielectric_response": {"method": "Perturbation theory in r²SCAN+rVV10 by our DFT code, on a shifted 2×2×2 mesh, with the ions' part from the harmonic modes at Γ. One soft mode can dominate that part in a cell.", "known_error": "These weren't themselves checked against measurements. In 356 oxide cells both constants were a median 2% above those of a method in VASP, whose static constant erred by about 25% against measured oxides. That one was 1.6 to 1.8 times too high for five of nine films with much La or Zr, and only 0.4 to 0.6 of the four highest measured constants, those of Nb₂O₅, SrTa₂O₆, LaLuO₃ and a bismuth borate.", "electronic_dielectric_constant": 3.81, "static_dielectric_constant": 10.8, "mean_born_charges_e": {"N": -2.47, "O": -2.11, "Si": 3.17, "Y": 3.71}}, "run_times": ["r²SCAN+rVV10 relaxation, perturbation theory with a field and Allen–Feldman sums in our DFT code (102 atoms): 453 s on 16 vCPUs (AMD EPYC)."]}